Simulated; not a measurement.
{"formula": "RbHgSbSe3", "space_group": "P2_1/c", "property": "surface energy and band edges", "of": {"face": "(0 1 0)", "termination": "half a plane of Hg, with RbSe at 0.21 Å beneath it as cut"}, "method": {"name": "r²SCAN+rVV10 on a slab, with HSE06 for the band edges that are marked so", "program": "dft", "known_error": "In our tests on ten faces, ionisation energies were on average 0.4 eV off in HSE06 and 0.8 in r²SCAN, and up to 1.1 and 1.7 too low (MgO), and seven faces' affinities 0.3 and 0.4 eV off on average, and up to 0.9 and 1.2; the surface energy is untested."}, "notes": ["The cut leaves half of one plane on each side, and a face that ends in a whole plane can have very different values.", "The slab is bare and stoichiometric. A learned potential (PET-OMat) chose its cut and starting positions, from which r²SCAN+rVV10 relaxed it, with its middle held. A reconstruction may have been missed.", "The values leave out spin–orbit coupling.", "The remaining notes are on the crystal's structure and ground state.", "The gap in r²SCAN+rVV10 is typically 20 to 30% too narrow, by our tests."], "caution": "Some of these results are doubtful; see the notes after them.", "structure": {"cell": {"a": 7.716, "b": 11.276, "c": 8.885, "beta": 106.77}, "sites": [["Rb", "4e", 0.0083, 0.2364, 0.3786], ["Hg", "4e", 0.411, 0.7488, 0.4779], ["Sb", "4e", 0.4367, 0.0014, 0.2334], ["Se", "4e", 0.2241, 0.5504, 0.4558], ["Se", "4e", 0.2233, 0.5519, 0.9044], ["Se", "4e", 0.3647, 0.2295, 0.2165]], "relaxed_in": "r²SCAN+rVV10", "starting_structure": "a measured one from the Crystallography Open Database", "slab": {"atoms": 48, "thickness_A": 22.6, "surface_cell": {"a": 7.72, "b": 8.89, "gamma": 106.8}}}, "values": {"surface_energy_J_per_m2": 0.49, "ionisation_energy_eV": 4.12, "electron_affinity_eV": 2.82, "ionisation_energy_hse06_eV": 4.32, "electron_affinity_hse06_eV": 2.55, "gap_at_face_eV": 1.31, "tensile_surface_stress_averaged_over_directions_N_per_m": -0.3, "outer_atoms_move_out_from_slab_middle_A": {"Hg": -0.76}}, "ground_state": {"method": "r²SCAN+rVV10", "program": "dft", "energy_above_hull_meV_per_atom": 0, "magnetic_order": "none"}, "notes_on_the_results": {"notes": ["Relaxing moves Se atoms by up to 1.0 Å, so the values are of a face that has rearranged, and may no longer end as it was cut.", "The cut breaks 12.2 Rb–Se (3.46 to 3.89 Å) and 6.1 Hg–Se (2.64 to 2.78 Å) bonds per nm², besides 3.0 Sb–Se (3.40 Å) contacts, for the two new faces together.", "Another cut of this face gives 0.48 J/m².", "Another cut of this face gives 0.51 J/m²."]}, "run_times": {"this_property": ["The learned potential PET-OMat, first guess at the structure, which DFT may not use (24 atoms): 11 s on 4 vCPUs (AMD EPYC).", "The learned potential PET-OMat, screening and relaxations of candidate slabs, 3 runs (at most 128 atoms): from 81 s (1 face) to 14 min (14 faces) on 16 vCPUs (AMD EPYC), summing to 18 min.", "r²SCAN+rVV10 relaxation in a fixed cell, 12 runs (cell with vacuum): from 34 s (24 atoms, 6 k-points, 7 steps) to 5.1 min (72 atoms, 6 k-points, 8 steps) on 16 vCPUs, summing to 23 min.", "r²SCAN+rVV10 single point, 18 runs: from 9 s (24 atoms, 4 k-points, cell with vacuum) to 5.4 min (72 atoms, 6 k-points, cell with vacuum) on 16 vCPUs (Intel Xeon), summing to 18 min.", "r²SCAN+rVV10 single point, 3 runs (24 atoms): from 33 s (18 k-points) to 39 s (4 k-points, cell with vacuum) on 4 vCPUs (Intel Xeon), summing to 1.9 min.", "r²SCAN+rVV10 single point with band energies, 7 runs: from 14 s (24 atoms, 24 k-points, bands at 1 k-point) to 8.8 min (120 atoms, 4 k-points, bands at 14 k-points, cell with vacuum) on 16 vCPUs (Intel Xeon), summing to 25 min.", "r²SCAN+rVV10 single point with band energies (24 atoms, 12 k-points, bands at 1 k-point): 31 s on 4 vCPUs (Intel Xeon).", "HSE06 single point with band energies (24 atoms, 20 k-points, bands at 2 k-points): 57 s on 32 vCPUs (Intel Xeon).", "HSE06 single point, 6 runs (cell with vacuum): from 60 s (24 atoms, 4 k-points) to 3.4 min (48 atoms, 4 k-points) on 16 vCPUs (Intel Xeon), summing to 12 min.", "Together these used 26 vCPU-hours.", "These runs were for 6 cuts of its faces together."]}}